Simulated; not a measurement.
{"formula": "Sr3WO6", "space_group": "C2/m", "property": "refractive index and optical absorption", "method": {"name": "r²SCAN by independent particles, moved to HSE06's gap, without excitons, local fields, phonons or spin–orbit coupling", "program": "dft", "known_error": "In our tests on 54 crystals with direct gaps over 1.2 eV, it missed the refractive index measured below the gap by 3% on average, while Abbe numbers were about a quarter too high, and absorption near the edge was often only half the measured."}, "notes": ["If p, d or f levels of W form a band edge, spin–orbit coupling mixes them, which can brighten a weak or forbidden transition, though not one that parity forbids, and can shrink the spread between polarisations.", "The onsets share the error of HSE06's gap. In our tests on 35 oxides of early transition metals to which it gave over 4 eV, HSE06's gap was always wider than the measured one, mostly an edge of absorption, by 1.0 eV on average.", "Coordinates of k are in the reciprocal axes of the conventional cell.", "The remaining notes are on the crystal's structure and ground state.", "In a wide-gap oxide of Ti, V, Nb, Ta, Mo or W, the gap in r²SCAN is typically 0 to 15% below the measured edge of absorption, by our tests."], "values": {"refractive_index_at_long_wavelengths": 1.98, "electronic_permittivity": 3.94, "refractive_index_at_589_nm": 2.03, "refractive_index_at_589_nm_by_polarisation": {"along b": 2.02, "at 22° from a": 2.03, "at 56° from c": 2.05}, "birefringence_at_long_wavelengths": 0.026, "birefringence_at_589_nm": 0.031, "abbe_number": 28, "onset_of_direct_absorption_at_1_per_μm_eV": 4.86, "onset_above_band_gap_eV": 0.43, "onset_of_direct_absorption_at_10_per_μm_eV": 5.06, "direct_absorption_at_589_nm_per_μm": 0, "efficiency_of_an_ideal_solar_cell_0.5_μm_thick_by_direct_absorption_percent": 0.0}, "structure": {"cell": {"a": 10.099, "b": 5.902, "c": 5.984, "beta": 123.55}, "sites": [["Sr", "2a", 0, 0, 0], ["Sr", "4i", 0.2445, 0, 0.7233], ["W", "2d", 0, 0.5, 0.5], ["O", "4i", 0.2878, 0, 0.1789], ["O", "8j", 0.0637, 0.2712, 0.3479]], "relaxed_in": "r²SCAN", "starting_structure": "a calculated one from the Alexandria database"}, "ground_state": {"method": "r²SCAN", "program": "dft", "energy_above_hull_meV_per_atom": 25, "magnetic_order": "none"}, "notes_on_the_results": {"notes": ["Every transition is moved up by 1.03 eV, which makes the least direct gap 4.64 eV, as in HSE06. The band gap in HSE06 is 4.43 eV, and without phonons nothing is absorbed between the two.", "The transition across r²SCAN's least direct gap, at the zone-boundary point k = (1, 0, 0), is forbidden or nearly so: its Kane energy 2|p|²/m is under 0.01 eV. The first transition at that point whose mean Kane energy is 1 eV or more lies 1.31 eV higher.", "Some polarisation reaches 1 per μm at 4.82 eV, and at 4.93 eV all of them do, a spread of 0.11 eV. The first polarisation lies along b and the last nearly perpendicular to the bc plane, 90° apart.", "Up to 12 eV, the mean ε₂, smoothed, has peaks of 6.9 at 6.0 eV, 2.3 at 7.3 eV and 4.7 at 9.4 eV.", "The remaining notes are on the crystal's structure and ground state.", "The crystal lies 25 meV per atom above another structure of this formula, one from the Materials Project in space group P1."]}, "run_times": {"this_property": ["HSE06 single point with band energies (10 atoms, 48 k-points, bands at 5 k-points): 13 s on 16 vCPUs (AMD EPYC).", "r²SCAN single point with independent-particle optics, 2 runs (10 atoms, 5×5×5 k-mesh): 9 s (1 k-point for the optics, 39 empty bands) and 2.0 min (52 empty bands) on 4 vCPUs (AMD EPYC).", "Together these used 12 vCPU-minutes."]}}